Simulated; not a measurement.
{"formula": "Sc4O5", "space_group": "I4/m", "property": "surface energy and work function", "of": {"face": "(1 0 1)", "termination": "O, with Sc at 0.39 Å, O at 0.78 Å and Sc at 1.07 Å beneath it as cut"}, "method": {"name": "r²SCAN on a slab", "program": "dft", "known_error": "In our r²SCAN tests, work functions were 0.2 eV too low on average and up to 0.7 (37 faces of 16 crystals), and five elements' mean surface energies within 21% of measurement; compounds' are untested."}, "notes": ["Those differ slightly, which adds to the error of any difference between the runs, and can by itself fail a check.", "The surface stress is rough: in our test on one face of a metal, it went from 0.8 to 1.9 N/m with the mesh and the thickness.", "The cut breaks 21.1 Sc–O (2.17 to 2.23 Å) bonds per nm², for the two new faces together.", "The slab is bare and stoichiometric. A learned potential (PET-OMat) chose its cut and starting positions, from which r²SCAN relaxed it. A reconstruction may have been missed, and no other thickness was tried."], "values": {"surface_energy_J_per_m2": 1.5, "work_function_eV": 2.93, "tensile_surface_stress_averaged_over_directions_N_per_m": -0.3, "outer_atoms_move_out_from_slab_middle_A": {"O": -0.17}}, "structure": {"cell": {"a": 6.948, "c": 4.333}, "sites": [["Sc", "8h", 0.1057, 0.2914, 0], ["O", "2a", 0, 0, 0], ["O", "8h", 0.1848, 0.6022, 0]], "relaxed_in": "r²SCAN", "starting_structure": "a calculated one from the Alexandria database", "slab": {"atoms": 27, "thickness_A": 11.0, "surface_cell": {"a": 5.37, "b": 5.37, "gamma": 80.6}}}, "ground_state": {"method": "r²SCAN", "program": "dft", "energy_above_hull_meV_per_atom": 89, "magnetic_order": "none"}, "run_times": {"this_property": ["The learned potential PET-OMat, first guess at the structure, which DFT may not use (9 atoms): 14 s on 4 vCPUs (AMD EPYC).", "The learned potential PET-OMat, screening and relaxations of candidate slabs, 3 runs (at most 112 atoms): from 32 s (1 face) to 3.2 min (14 faces) on 16 vCPUs, summing to 4.3 min.", "r²SCAN relaxation in a fixed cell (45 atoms, 36 k-points, cell with vacuum, 6 steps): 2.4 min on 4 vCPUs (Intel Xeon Platinum 8175M).", "r²SCAN relaxation in a fixed cell, 3 runs (cell with vacuum): from 40 s (27 atoms, 49 k-points, 6 steps) to 69 s (54 atoms, 36 k-points, 7 steps) on 16 vCPUs (AMD EPYC), summing to 2.7 min.", "r²SCAN single point (45 atoms, 64 k-points, cell with vacuum): 2.9 min on 4 vCPUs (Intel Xeon 6975P-C).", "r²SCAN single point (9 atoms, 1,920 k-points): 4.8 min on 4 vCPUs (AMD EPYC 7R43).", "r²SCAN single point, 5 runs: from 32 s (9 atoms, 2,366 k-points) to 1.7 min (54 atoms, 78 k-points, cell with vacuum) on 16 vCPUs, summing to 5.1 min.", "r²SCAN single point (9 atoms, 2,178 k-points): 55 s on 4 vCPUs (AMD EPYC 9R45).", "Together these used 4.0 vCPU-hours.", "These runs were for 4 cuts of its faces together."]}}